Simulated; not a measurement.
{"step": "COOH* → CO2* + H*", "face": "θ-CuAl₂(001)", "about": "Part of a network of reactions for the thermal atomic layer deposition of CuAl2 on itself. The slab was cut from the crystal at rev-vdW-DF2's lattice (a = 6.044, c = 4.870 Å), and is 7.1 Å thick, with its lowest 55% of atoms held and Al outermost. In rev-vdW-DF2 it had the lowest surface energy of 29 endings of 9 low-index faces that aren't polar, each in its smallest cell, at chemical potentials midway between those of the film's equilibria with its two neighbouring solids. In rev-vdW-DF2's tests of this slab with Cl, CO and an adatom, a finer k-mesh than the energies' moved an energy of adsorption by up to 0.07 eV (5.8%), a wider cell (where the site was the same) by 0.02 eV (1.8%), and more held layers by 0.10 eV (8.0%), where the percentages are of those energies' mean size. The film is taken to be this form of the crystal, though it may grow in another, or be amorphous.", "method": "Plane-wave PAW DFT in our DFT code. rev-vdW-DF2 made the structures and vibrations, from starts that learned potentials proposed, and r²SCAN+rVV10, optB88-vdW and RPBE are single points on those structures. optB88-vdW is close kin to rev-vdW-DF2, so their agreement shows little, and RPBE has no dispersion, so it binds large fragments too weakly. A star marks what is adsorbed. Each fragment is alone in its cell on a clean face, where a film that grows is crowded and rough. Energies are electronic, with no zero-point energy unless they say so. The slab is Al64Cu24, with its lowest 48 atoms held, in a cell of 1.46 nm² by 22.5 Å, with a dipole correction. Its k-mesh is 3×3 for structures and 3×3 for energies, which are extrapolated from a Gaussian smearing of 0.2 eV. Each energy had a search for lower electronic states. rev-vdW-DF2's also tested for a magnet, and the other methods have spin only where it found one. Wavenumbers are with the slab held still, so by the reduced mass the stretch of a bond to one of its atoms is too low, by up to about half where that atom is much the lighter. Reactants and products are each at their lowest found, and apart, from runs that aren't among those timed here. Atoms count as bonded within 1.22 times the sum of their covalent radii plus 0.1 Å, and hollows of different stacking aren't told apart.", "search": "The learned potential PET-MAD began 18 scans and 40 guesses with the bonds half made, and refined the lowest, which it also tried at 24 other places. Another learned potential climbed from 32 copies of the lowest tops. DFT tried 4 of the lowest paths, and a lower one may exist. Moves between sites and conformers are taken to be faster than the step. One calculator jumped between all these structures, which is the likely cause of any warning on its trajectory's energy.", "known_errors": ["Against 15 barriers of small molecules on Ru, Rh, Ir and NiAl, derived from measurements (three are those of functionals that match molecular beams, one of them RPBE), the mean absolute error was 0.41 eV (46% of the mean size) in rev-vdW-DF2, 0.50 (55%) in r²SCAN+rVV10, 0.35 (39%) in optB88-vdW and 0.16 (18%) in RPBE. On average rev-vdW-DF2 put the 7 from the gas 0.56 eV (77%) too low, the 5 splittings on the surface 0.29 eV (31%) too low and the 3 recombinations 0.28 eV (22%) too high. In rev-vdW-DF2, 29 differences between them of over 0.2 eV (0.87 on average) were 58% off, and 86% had the right sign. So rev-vdW-DF2 missed our pass mark (0.2 eV and 25%, with differences under 50% off and 85% right in sign). RPBE met it. Trends between faces are barely tested. No measured case had a halogen, a precursor or a large ligand, or was on Mo or a silicide.", "A random 162 steps were searched again on PET-MAD alone, about three times as hard and from another seed. In rev-vdW-DF2 its top was over 0.1 eV lower (about 14% of a typical barrier) in 24, and that much higher in 11. Only 10 of the lower ones were converged saddles that lead to the products, and those were at most 0.5 eV lower.", "As a test of the program alone, VASP made r²SCAN+rVV10 single points on the same structures for 1099 steps of smaller fragments without spin. Its barriers differed from our DFT code's by a mean 0.004 eV (0.6% of their mean size), and by at most 0.03."], "outcome": "The top is a saddle that was converged on DFT's forces, with a negative curvature along its mode. DFT relaxations from its two sides gave the structures before and after it. Those could stop at 0.05 eV/Å, so either may be a shelf and no true minimum.", "top_above_the_reactants_eV": {"rev-vdW-DF2": 0.84, "r²SCAN+rVV10": 1.02, "optB88-vdW": 0.83, "RPBE": 0.9, "range": "0.19 eV, 21% of their mean size (0.19 eV without RPBE)"}, "reaction_energy_eV": {"rev-vdW-DF2": -0.67, "r²SCAN+rVV10": -0.8, "optB88-vdW": -0.82, "RPBE": -0.47, "range": "0.35 eV, 51% of their mean size (0.15 eV without RPBE)", "signs": "agree"}, "rates": {"about": "By transition-state theory, at kT/h over the highest in free energy of the top and the two sides, with no tunnelling, diffusion or count of equivalent paths. Where two fragments meet, a constant is per site, and is to be multiplied by both coverages. The adsorbate's atoms vibrate harmonically on a rigid slab, with imaginary modes and those under 50 cm⁻¹ raised to that, which understates the entropy of what is loosely bound.", "°C": [200, 300, 400], "forward": {"rev-vdW-DF2_zero_point_change_to_the_top_eV": -0.19, "rev-vdW-DF2_prefactor_over_the_top_at_300_°C_per_s": "3.6e+12", "log10_rate_constant_per_s": {"rev-vdW-DF2": [5.6, 6.9, 7.7], "r²SCAN+rVV10": [3.7, 5.3, 6.4], "optB88-vdW": [5.7, 7.0, 7.8], "RPBE": [5.0, 6.3, 7.3], "range": [2.0, 1.7, 1.4], "range_without_RPBE": [2.0, 1.7, 1.4]}}, "backward": {"rev-vdW-DF2_zero_point_change_to_the_top_eV": -0.04, "rev-vdW-DF2_prefactor_over_the_top_at_300_°C_per_s": "1.1e+13", "log10_rate_constant_per_s": {"rev-vdW-DF2": [-2.7, 0.1, 2.1], "r²SCAN+rVV10": [-5.9, -2.6, -0.2], "optB88-vdW": [-4.1, -1.0, 1.1], "RPBE": [-1.1, 1.4, 3.1], "range": [4.8, 4.0, 3.3], "range_without_RPBE": [3.2, 2.7, 2.3]}}}, "in_rev-vdW-DF2": {"apart": {"COOH*": "O to 1 Al; C to 1 Al", "H*": "H to 1 Al", "CO2*": "O to 1 Al (×2); C to 1 Al"}, "along_the_path": {"before": {"eV_against_the_top_on_the_structures_mesh": -0.81, "parting_O3–H4_Å": 0.98, "bonded": "O to 1 Al; C to 1 Al"}, "top": {"eV_against_the_top_on_the_structures_mesh": 0.0, "parting_O3–H4_Å": 1.33, "bonded": "O to 1 Al; C to 1 Al; H to 1 Al"}, "after": {"eV_against_the_top_on_the_structures_mesh": -0.87, "parting_O3–H4_Å": 3.19, "bonded": "O to 1 Al; C to 1 Al; H to 1 Al"}}, "at_the_top": {"bonds_to_the_slab_Å": {"O1–Al(s)": [1.86], "C2–Al(s)": [2.06], "H4–Al(s)": [1.94]}, "own_bonds_Å": {"O1–C2": 1.31, "C2–O3": 1.27}, "bader_charge_e": -1.64, "bader_charges_e": {"O1": -1.32, "C2": 0.83, "O3": -1.05, "H4": -0.1}, "work_function_eV": {"clean": 4.06, "with_it": 4.53}, "largest_move_of_a_slab_atom_Å": 0.64, "wavenumbers_cm-1": "1462i 104 151 228 315 371 397 744 777 1037 1200 1457", "structure_Å": "O1 0.00 0.00 1.93; C2 0.73 -1.07 1.78; O3 1.55 -1.43 2.68; H4 2.38 -2.21 2.00; Al(s) -0.52 0.78 0.33; Al(s) 0.54 -2.17 0.04; Al(s) 3.37 -2.97 0.50"}}, "run_times": ["a search for a fragment's poses with the learned potential PET-MAD (92 atoms): 226 s on 16 vCPUs (AMD EPYC).", "a search for a step's saddles with the learned potential PET-MAD (92 atoms): 721 s on 16 vCPUs (AMD EPYC).", "rev-vdW-DF2 search for a saddle and its ends in our DFT code, with the learned potential PET-MAD choosing the steps, 2 runs (92 atoms): 733 to 927 s each on 16 vCPUs (AMD EPYC).", "rev-vdW-DF2 relaxation of a slab in our DFT code (88 atoms): 45 s on 16 vCPUs (AMD EPYC).", "rev-vdW-DF2 single point on a slab in our DFT code, with a search for lower electronic states, 3 runs (88 to 92 atoms): 23 to 258 s each on 16 vCPUs (AMD EPYC).", "r²SCAN+rVV10 single point on a slab in our DFT code, with a search for lower electronic states, 2 runs (88 to 92 atoms): 96 to 114 s each on 16 vCPUs (AMD EPYC).", "optB88-vdW single point on a slab in our DFT code, with a search for lower electronic states, 2 runs (88 to 92 atoms): 29 to 46 s each on 16 vCPUs (AMD EPYC).", "RPBE single point on a slab in our DFT code, with a search for lower electronic states, 2 runs (88 to 92 atoms): 28 to 33 s each on 16 vCPUs (AMD EPYC).", "searches for saddles and their ends with a learned potential, and not DFT (92 atoms): 20 s on one shared H100.", "rev-vdW-DF2 force constants of an adsorbate by finite differences in our DFT code (92 atoms): 522 s on 16 vCPUs (AMD EPYC)."]}